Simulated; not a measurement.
{"formula": "CsTlGa2Cl8", "space_group": "R-3", "property": "effective masses", "method": {"name": "r²SCAN+rVV10 without spin–orbit coupling or phonons, as the bare bands' conductivity masses, averaged over each edge's carriers at 300 K", "program": "The DFT code and BoltzTraP2 26.3.1"}, "notes": ["A carrier's mass is the harmonic mean over directions.", "The distance to the next band is the least at one k-point, among the states within 0.1 eV of the edge.", "Spin–orbit coupling on its heavy atoms can change the masses markedly.", "Coordinates of k are in the reciprocal axes of the conventional cell.", "The remaining notes are on the crystal's structure and ground state.", "Without spin–orbit coupling, the gap in r²SCAN+rVV10 of a halide of Tl or Pb is typically about 10% too narrow.", "With spin–orbit coupling a gap in r²SCAN+rVV10 is usually too narrow, so it needn't be nearer the real one than the gap without."], "caution": "Some of these results are doubtful; see the notes after them.", "structure": {"cell": {"a": 6.714, "c": 27.928}, "sites": [["Cs", "3a", 0, 0, 0], ["Tl", "3b", 0, 0, 0.5], ["Ga", "6c", 0, 0, 0.2564], ["Cl", "6c", 0, 0, 0.3345], ["Cl", "18f", -0.0005, 0.399, 0.4367]], "relaxed_in": "r²SCAN+rVV10", "starting_structure": "a calculated one from the Alexandria database"}, "values": {"electron_mass_mₑ": 0.61, "electron_masses_by_direction_mₑ": {"in the ab plane": 0.57, "along c": 0.73}, "electron_density_of_states_mass_mₑ": 0.6, "effective_density_of_conduction_states_at_300_K_per_cm3": 1.2e+19, "conduction_bottom_at": "zone-boundary point k = (0, 0, 1.5)", "distance_to_the_next_conduction_band_eV": 0.68, "hole_mass_mₑ": 4.4, "hole_masses_by_direction_mₑ": {"in the ab plane": 3.0, "along c": 35}, "hole_density_of_states_mass_mₑ": 11, "effective_density_of_valence_states_at_300_K_per_cm3": 9.2e+20, "valence_top_at": "near k = (0.15, 0.11, 0.26)", "distance_to_the_next_valence_band_eV": 0.44}, "ground_state": {"method": "r²SCAN+rVV10", "program": "dft", "energy_above_hull_meV_per_atom": 7, "magnetic_order": "none"}, "notes_on_the_results": {"on_the_method": {"known_error": "We have no test on bands as narrow as its holes', whose masses depend strongly on the functional, and whose real carriers often hop as small polarons."}}, "run_times": {"this_property": ["r²SCAN+rVV10 single point with band energies, 5 runs (12 atoms, 32 k-points): from 12 s (bands at 35 k-points) to 29 s (bands at 320 k-points) on 16 vCPUs (Intel Xeon), summing to 1.8 min.", "r²SCAN+rVV10 single point with band energies (12 atoms, 32 k-points, bands at 1 k-point): 9 s on 4 vCPUs (Intel Xeon).", "BoltzTraP2, band interpolation and Boltzmann transport (12 atoms, 2 bands, 493 irreducible k-points): 4 s on 4 vCPUs (AMD EPYC).", "Together these used 30 vCPU-minutes."]}}